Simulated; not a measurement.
{"pair": "C–S", "atomic_numbers": [6, 16], "series": ["Short-range repulsion between C and another atom", "Short-range repulsion between S and another atom"], "about": "The energy of two neutral atoms as they're pushed together, over that of the separate atoms in the same method. It sets how an ion scatters and slows in plasma etching, sputtering and implantation. Each value is that of the lowest electronic state found with the nuclei at rest. A real collision can be too fast to stay in that state, and can eject electrons, and in a solid the neighbours change the last few eV.", "method": "All-electron calculations in PySCF, spin-unrestricted, with scalar relativity (spin-free X2C), Gaussian nuclei, density fitting and no spin–orbit coupling. The basis is Dyall's uncontracted all-electron triple-zeta one, to which we added even-tempered diffuse functions, and d and f functions in its gaps. It has no counterpoise correction. Of the functionals, r²SCAN is the main one, and only ωB97M-V has a term for dispersion.", "search": "At each distance r²SCAN searched the spins and the numbers of filled σ, π, δ and φ orbitals, in the like double-zeta basis, with real orbitals and the symmetry C2v. It moved one electron at a time, tried the neighbouring distances' configurations and orbitals, and tried opposite spins on the two atoms. The other methods ranked up to twelve of its configurations within 2 eV of its lowest, in that basis. Its own lowest few and each of theirs were then run in the triple-zeta basis, where each method gives its lowest. They all start from r²SCAN's orbitals, so they can miss a state that it puts higher or lacks, as where Hartree–Fock would part the two spins further, or slide into another of the same symmetry. No solution's stability was tested, so one may be a saddle point, and too high. For each free atom, up to eight within 2 eV were run in every method. A d-block atom was also run from every high-spin filling of its s and d orbitals, and of their hybrids. Under about 100 eV, Hartree–Fock then made a like search of its own for the pair, and gives the lower of its two results. MP2 and CCSD(T) weren't run on that search's states.", "correlated_methods": "CCSD(T) is unrestricted MP2 in the triple-zeta basis, plus the difference between CCSD(T) and MP2 in the double-zeta one, without its highest empty orbitals. For the pair it's the lowest over the configurations that are lowest in r²SCAN, ωB97M-V or MP2. A run with an amplitude over 0.6 has broken down, and isn't counted, for the pair or for an atom. CCSD(T) also needs the same Hartree–Fock determinant in both bases. So under 100 eV it isn't given where a jump in the difference between their MP2 correlation energies suggests otherwise, as at about 0.2% of points. MP2 and CCSD(T) correlate all 22 electrons.", "formulas": "ZBL, Kr–C and Molière aren't calculations of this pair. They're the general screened Coulomb formulas that simulators of sputtering and implantation use, with the last two on Firsov's screening length, as in SDTrimSP's manual (Mutzke et al., report IPP 2019-02).", "numerical_checks": "A sample of 89 pairs was searched again, about twice as widely. Atoms with open d shells are the hardest to search, and there is one such atom in 39 of those pairs, and two in 14. Of the sample's 1845 distances, the second search was over 0.05 eV lower at 5 (at worst by 0.08 eV, for Mg–La at 2.2 Å, or 4% of its energy of 2.11 eV), and the first at 4 (at worst by 0.12 eV, for Br–Zr at 2 Å, or 7.1% of its energy of -1.67 eV). At 24 test geometries of 12 pairs, a much finer grid, exact integrals on the same density, and dropping fewer nearly dependent functions each moved r²SCAN's repulsion by at most 0.004 eV, and at most 0.7%.", "lab_check": "This sort of pair hasn't been checked against measurements, which we have only for pairs of noble gases. Pairs of noble gases missed our check against 26 curves of 14 pairs, which were fitted to the scattering of fast beams between 1954 and 1974, and mostly come from one review (Leonas, Sov. Phys. Usp. 15, 266 (1973)). At the middles of those curves, from 0.4 to 78 eV, r²SCAN's closest approach is off by a mean 5.4% (the mark was 5%, the signed mean is +3.7% and the worst 13%), CCSD(T)'s by 5.4% and the ZBL formula's by 9.7%. In its changes between pairs, of a mean 0.61 Å, r²SCAN is off by 21% (the mark was a third), with the right sign in 219 of the 222 over 0.1 Å.", "doubts": ["Some of these results are doubtful; see the notes after them."], "free_atoms_in_r²SCAN": {"C": {"spin": 2, "highest_filled_level_eV": -6.57}, "S": {"spin": 2, "highest_filled_level_eV": -6.39}}, "energies_eV": [{"distance_Å": 0.07, "r²SCAN": 12348.1, "LDA": 12342.3, "PBE0": 12348.4, "ωB97M-V": 12351.1, "Hartree–Fock": 12355.9, "MP2": 12350.0, "CCSD(T)": 12351.0, "ZBL": 11953.5, "Kr–C": 12447.2, "Molière": 11841.7}, {"distance_Å": 0.1, "r²SCAN": 7316.9, "LDA": 7310.6, "PBE0": 7316.6, "ωB97M-V": 7318.8, "Hartree–Fock": 7323.3, "MP2": 7317.5, "CCSD(T)": 7318.5, "ZBL": 7029.0, "Kr–C": 7360.7, "Molière": 7022.1}, {"distance_Å": 0.125, "r²SCAN": 5147.4, "LDA": 5140.4, "PBE0": 5146.8, "ωB97M-V": 5148.4, "Hartree–Fock": 5153.7, "MP2": 5147.5, "CCSD(T)": 5148.4, "ZBL": 4916.4, "Kr–C": 5171.1, "Molière": 4943.3}, {"distance_Å": 0.15, "r²SCAN": 3814.4, "LDA": 3806.9, "PBE0": 3813.9, "ωB97M-V": 3815.3, "Hartree–Fock": 3820.9, "MP2": 3814.8, "CCSD(T)": 3815.7, "ZBL": 3608.4, "Kr–C": 3815.3, "Molière": 3652.5}, {"distance_Å": 0.2, "r²SCAN": 2317.0, "LDA": 2309.8, "PBE0": 2316.9, "ωB97M-V": 2318.3, "Hartree–Fock": 2325.7, "MP2": 2318.8, "CCSD(T)": 2319.9, "ZBL": 2133.0, "Kr–C": 2287.5, "Molière": 2196.6}, {"distance_Å": 0.25, "r²SCAN": 1509.4, "LDA": 1503.1, "PBE0": 1509.4, "ωB97M-V": 1510.5, "Hartree–Fock": 1516.9, "MP2": 1511.1, "CCSD(T)": 1512.0, "ZBL": 1366.2, "Kr–C": 1492.2, "Molière": 1442.1}, {"distance_Å": 0.3, "r²SCAN": 1016.3, "LDA": 1011.0, "PBE0": 1016.2, "ωB97M-V": 1017.1, "Hartree–Fock": 1022.2, "MP2": 1017.2, "CCSD(T)": 1018.0, "ZBL": 922.9, "Kr–C": 1028.3, "Molière": 1005.7}, {"distance_Å": 0.35, "r²SCAN": 702.4, "LDA": 697.8, "PBE0": 702.3, "ωB97M-V": 703.1, "Hartree–Fock": 707.2, "MP2": 702.9, "CCSD(T)": 703.6, "ZBL": 648.0, "Kr–C": 736.5, "Molière": 733.1}, {"distance_Å": 0.4, "r²SCAN": 498.5, "LDA": 494.3, "PBE0": 498.4, "ωB97M-V": 499.1, "Hartree–Fock": 502.7, "MP2": 498.8, "CCSD(T)": 499.4, "ZBL": 468.8, "Kr–C": 542.9, "Molière": 552.6}, {"distance_Å": 0.45, "r²SCAN": 363.4, "LDA": 359.6, "PBE0": 363.4, "ωB97M-V": 364.1, "Hartree–Fock": 367.3, "MP2": 363.7, "CCSD(T)": 364.4, "ZBL": 347.6, "Kr–C": 409.1, "Molière": 427.3}, {"distance_Å": 0.5, "r²SCAN": 272.2, "LDA": 268.6, "PBE0": 272.2, "ωB97M-V": 272.8, "Hartree–Fock": 275.9, "MP2": 272.5, "CCSD(T)": 273.1, "ZBL": 262.9, "Kr–C": 314.0, "Molière": 337.1}, {"distance_Å": 0.6, "r²SCAN": 164.1, "LDA": 161.0, "PBE0": 164.1, "ωB97M-V": 164.6, "Hartree–Fock": 167.5, "MP2": 164.5, "CCSD(T)": 165.0, "ZBL": 157.9, "Kr–C": 193.0, "Molière": 219.2}, {"distance_Å": 0.7, "r²SCAN": 105.5, "LDA": 103.1, "PBE0": 105.5, "ωB97M-V": 105.8, "Hartree–Fock": 108.5, "MP2": 105.8, "CCSD(T)": 106.2, "ZBL": 99.72, "Kr–C": 124.1, "Molière": 148.4}, {"distance_Å": 0.8, "r²SCAN": 64.6, "LDA": 61.99, "PBE0": 64.28, "ωB97M-V": 64.15, "Hartree–Fock": 67.61, "MP2": 63.95, "CCSD(T)": 64.47, "ZBL": 65.4, "Kr–C": 82.63, "Molière": 103.3}, {"distance_Å": 0.9, "r²SCAN": 35.16, "LDA": 32.88, "PBE0": 34.91, "ωB97M-V": 34.7, "Hartree–Fock": 38.05, "MP2": 34.55, "CCSD(T)": 35.08, "ZBL": 44.17, "Kr–C": 56.6, "Molière": 73.27}, {"distance_Å": 1.0, "r²SCAN": 16.43, "LDA": 14.45, "PBE0": 16.27, "ωB97M-V": 16.01, "Hartree–Fock": 19.23, "MP2": 15.92, "CCSD(T)": 16.43, "ZBL": 30.53, "Kr–C": 39.68, "Molière": 52.72}, {"distance_Å": 1.1, "r²SCAN": 5.126, "LDA": 3.354, "PBE0": 5.016, "ωB97M-V": 4.751, "Hartree–Fock": 7.887, "MP2": 4.686, "CCSD(T)": 5.172, "ZBL": 21.51, "Kr–C": 28.35, "Molière": 38.36}, {"distance_Å": 1.2, "r²SCAN": -1.416, "LDA": -3.043, "PBE0": -1.488, "ωB97M-V": -1.745, "Hartree–Fock": 1.357, "MP2": -1.807, "CCSD(T)": -1.35, "ZBL": 15.4, "Kr–C": 20.58, "Molière": 28.15}, {"distance_Å": 1.3, "r²SCAN": -4.977, "LDA": -6.509, "PBE0": -5.017, "ωB97M-V": -5.251, "Hartree–Fock": -2.146, "MP2": -5.328, "CCSD(T)": -4.903, "ZBL": 11.18, "Kr–C": 15.13, "Molière": 20.81}], "closest_approach": {"about": "The turning point of a head-on collision with that energy in the centre-of-mass frame, by interpolating each method's energies.", "values": [{"energy_eV": 1, "distance_Å": {"r²SCAN": 1.156, "LDA": 1.131, "PBE0": 1.155, "ωB97M-V": 1.15, "Hartree–Fock": 1.208, "MP2": 1.149, "CCSD(T)": 1.157, "ZBL": 2.195, "Kr–C": 2.308, "Molière": 2.393}, "formulas'_errors_in_%_of_r²SCAN's_distance": {"ZBL": 89.9, "Kr–C": 99.7, "Molière": 107.0}, "of_the_methods_but_Hartree–Fock": {"spread_in_%_of_r²SCAN's_distance": 2.3, "against_ZBL": "all stop the atoms closer together"}}, {"energy_eV": 3, "distance_Å": {"r²SCAN": 1.127, "LDA": 1.104, "PBE0": 1.125, "ωB97M-V": 1.122, "Hartree–Fock": 1.169, "MP2": 1.121, "CCSD(T)": 1.127, "ZBL": 1.755, "Kr–C": 1.879, "Molière": 1.983}, "formulas'_errors_in_%_of_r²SCAN's_distance": {"ZBL": 55.8, "Kr–C": 66.8, "Molière": 76.0}, "of_the_methods_but_Hartree–Fock": {"spread_in_%_of_r²SCAN's_distance": 2.1, "against_ZBL": "all stop the atoms closer together"}}, {"energy_eV": 10, "distance_Å": {"r²SCAN": 1.05, "LDA": 1.034, "PBE0": 1.049, "ωB97M-V": 1.047, "Hartree–Fock": 1.077, "MP2": 1.046, "CCSD(T)": 1.051, "ZBL": 1.336, "Kr–C": 1.44, "Molière": 1.551}, "formulas'_errors_in_%_of_r²SCAN's_distance": {"ZBL": 27.2, "Kr–C": 37.1, "Molière": 47.6}, "of_the_methods_but_Hartree–Fock": {"spread_in_%_of_r²SCAN's_distance": 1.6, "against_ZBL": "all stop the atoms closer together"}}, {"energy_eV": 30, "distance_Å": {"r²SCAN": 0.923, "LDA": 0.913, "PBE0": 0.922, "ωB97M-V": 0.921, "Hartree–Fock": 0.937, "MP2": 0.92, "CCSD(T)": 0.923, "ZBL": 1.005, "Kr–C": 1.083, "Molière": 1.179}, "formulas'_errors_in_%_of_r²SCAN's_distance": {"ZBL": 8.9, "Kr–C": 17.3, "Molière": 27.7}, "of_the_methods_but_Hartree–Fock": {"spread_in_%_of_r²SCAN's_distance": 1.1, "against_ZBL": "all stop the atoms closer together"}}, {"energy_eV": 100, "distance_Å": {"r²SCAN": 0.712, "LDA": 0.706, "PBE0": 0.711, "ωB97M-V": 0.712, "Hartree–Fock": 0.718, "MP2": 0.712, "CCSD(T)": 0.713, "ZBL": 0.699, "Kr–C": 0.752, "Molière": 0.809}, "formulas'_errors_in_%_of_r²SCAN's_distance": {"ZBL": -1.7, "Kr–C": 5.7, "Molière": 13.7}, "of_the_methods_but_Hartree–Fock": {"spread_in_%_of_r²SCAN's_distance": 0.9, "against_ZBL": "all stop the atoms farther apart"}}, {"energy_eV": 300, "distance_Å": {"r²SCAN": 0.4827, "LDA": 0.4805, "PBE0": 0.4826, "ωB97M-V": 0.483, "Hartree–Fock": 0.4849, "MP2": 0.4828, "CCSD(T)": 0.4832, "ZBL": 0.476, "Kr–C": 0.509, "Molière": 0.526}, "formulas'_errors_in_%_of_r²SCAN's_distance": {"ZBL": -1.4, "Kr–C": 5.4, "Molière": 9.0}, "of_the_methods_but_Hartree–Fock": {"spread_in_%_of_r²SCAN's_distance": 0.6, "against_ZBL": "all stop the atoms farther apart"}}, {"energy_eV": 1000, "distance_Å": {"r²SCAN": 0.3021, "LDA": 0.3014, "PBE0": 0.3021, "ωB97M-V": 0.3022, "Hartree–Fock": 0.3029, "MP2": 0.3022, "CCSD(T)": 0.3023, "ZBL": 0.2893, "Kr–C": 0.304, "Molière": 0.3009}, "formulas'_errors_in_%_of_r²SCAN's_distance": {"ZBL": -4.2, "Kr–C": 0.6, "Molière": -0.4}, "of_the_methods_but_Hartree–Fock": {"spread_in_%_of_r²SCAN's_distance": 0.3, "against_ZBL": "all stop the atoms farther apart"}}, {"energy_eV": 3000, "distance_Å": {"r²SCAN": 0.1728, "LDA": 0.1726, "PBE0": 0.1728, "ωB97M-V": 0.1728, "Hartree–Fock": 0.1731, "MP2": 0.1728, "CCSD(T)": 0.1729, "ZBL": 0.1665, "Kr–C": 0.1722, "Molière": 0.1681}, "formulas'_errors_in_%_of_r²SCAN's_distance": {"ZBL": -3.7, "Kr–C": -0.3, "Molière": -2.7}, "of_the_methods_but_Hartree–Fock": {"spread_in_%_of_r²SCAN's_distance": 0.2, "against_ZBL": "all stop the atoms farther apart"}}]}, "momentum_transfer_cross_section": {"about": "The classical scattering integral of 1 − cos θ over the impact area, at that energy in the centre-of-mass frame, by our own quadrature. A calculated curve counts only where it's positive, so the pair's attraction is left out. The nuclear stopping is the energy that the moving atom loses to one at rest, integrated over the impact area, and so is that area times half its loss in a head-on collision. It's for the elements' mean masses, and leaves out electronic stopping.", "values": [{"energy_eV": 100, "area_Å²": {"r²SCAN": 1.97, "LDA": 1.93, "PBE0": 1.96, "ωB97M-V": 1.96, "Hartree–Fock": 2.01, "MP2": 1.96, "CCSD(T)": 1.97, "ZBL": 1.96, "Kr–C": 2.27, "Molière": 2.68}, "formulas'_errors_in_%_of_r²SCAN's_area": {"ZBL": -0.6, "Kr–C": 15.3, "Molière": 36.0}, "nuclear_stopping": {"C on S": {"energy_in_the_laboratory_eV": 137, "eV_Å²": {"r²SCAN": 107.0, "ZBL": 107.0}}, "S on C": {"energy_in_the_laboratory_eV": 367, "eV_Å²": {"r²SCAN": 286.0, "ZBL": 285.0}}}}, {"energy_eV": 300, "area_Å²": {"r²SCAN": 1.0, "LDA": 0.992, "PBE0": 1.0, "ωB97M-V": 1.01, "Hartree–Fock": 1.02, "MP2": 1.0, "CCSD(T)": 1.01, "ZBL": 0.952, "Kr–C": 1.1, "Molière": 1.22}, "formulas'_errors_in_%_of_r²SCAN's_area": {"ZBL": -5.1, "Kr–C": 9.3, "Molière": 22.1}, "nuclear_stopping": {"C on S": {"energy_in_the_laboratory_eV": 412, "eV_Å²": {"r²SCAN": 164.0, "ZBL": 156.0}}, "S on C": {"energy_in_the_laboratory_eV": 1101, "eV_Å²": {"r²SCAN": 438.0, "ZBL": 416.0}}}}, {"energy_eV": 1000, "area_Å²": {"r²SCAN": 0.407, "LDA": 0.404, "PBE0": 0.407, "ωB97M-V": 0.407, "Hartree–Fock": 0.409, "MP2": 0.407, "CCSD(T)": 0.407, "ZBL": 0.379, "Kr–C": 0.427, "Molière": 0.435}, "formulas'_errors_in_%_of_r²SCAN's_area": {"ZBL": -6.7, "Kr–C": 4.9, "Molière": 7.0}, "nuclear_stopping": {"C on S": {"energy_in_the_laboratory_eV": 1375, "eV_Å²": {"r²SCAN": 222.0, "ZBL": 207.0}}, "S on C": {"energy_in_the_laboratory_eV": 3669, "eV_Å²": {"r²SCAN": 592.0, "ZBL": 552.0}}}}, {"energy_eV": 3000, "area_Å²": {"r²SCAN": 0.153, "LDA": 0.152, "PBE0": 0.153, "ωB97M-V": 0.153, "Hartree–Fock": 0.154, "MP2": 0.153, "CCSD(T)": 0.153, "ZBL": 0.14, "Kr–C": 0.152, "Molière": 0.148}, "formulas'_errors_in_%_of_r²SCAN's_area": {"ZBL": -8.6, "Kr–C": -0.5, "Molière": -3.5}, "nuclear_stopping": {"C on S": {"energy_in_the_laboratory_eV": 4124, "eV_Å²": {"r²SCAN": 250.0, "ZBL": 229.0}}, "S on C": {"energy_in_the_laboratory_eV": 11008, "eV_Å²": {"r²SCAN": 668.0, "ZBL": 610.0}}}}]}, "electronic_states": {"about": "In r²SCAN. The screening is the energy as a share of the bare nuclei's repulsion. The spin is the excess of electrons with one spin over those with the other, or 2S. Where S² is well over S(S + 1), the determinant mixes several spin states, and its spin needn't be the true ground state's. Other methods' spins are given where their lowest configuration's differs. A dipole is positive if the second atom's end is. The next configuration's energy is over the lowest's, and is given only where one that was run lies within 1 eV. It has to differ in its numbers of σ, π, δ or φ electrons, or of doubly filled orbitals.", "values": [{"distance_Å": 0.07, "screening": 0.625, "electrons": "12 σ, 10 π", "spin": 4, "S²": 6.0, "highest_filled_level_eV": -2.95, "dipole_D": 3.47, "next_configuration_eV": 0.48, "starts_tried": 16}, {"distance_Å": 0.1, "screening": 0.529, "electrons": "12 σ, 10 π", "spin": 4, "S²": 6.0, "highest_filled_level_eV": -2.84, "dipole_D": 3.84, "spin_in_other_methods": {"LDA": 2}, "next_configuration_eV": 0.41, "starts_tried": 23}, {"distance_Å": 0.125, "screening": 0.465, "electrons": "13 σ, 9 π", "spin": 2, "S²": 2.01, "highest_filled_level_eV": -2.74, "dipole_D": 3.81, "next_configuration_eV": 0.27, "starts_tried": 17}, {"distance_Å": 0.15, "screening": 0.414, "electrons": "12 σ, 10 π", "spin": 2, "S²": 2.0, "highest_filled_level_eV": -0.92, "dipole_D": -3.06, "next_configuration_eV": 0.09, "starts_tried": 14}, {"distance_Å": 0.2, "screening": 0.335, "electrons": "12 σ, 10 π", "spin": 2, "S²": 2.0, "highest_filled_level_eV": -1.81, "dipole_D": -3.42, "starts_tried": 11}, {"distance_Å": 0.25, "screening": 0.273, "electrons": "12 σ, 10 π", "spin": 2, "S²": 2.0, "highest_filled_level_eV": -2.87, "dipole_D": -3.37, "starts_tried": 11}, {"distance_Å": 0.3, "screening": 0.221, "electrons": "12 σ, 10 π", "spin": 2, "S²": 2.0, "highest_filled_level_eV": -3.45, "dipole_D": -3.34, "starts_tried": 10}, {"distance_Å": 0.35, "screening": 0.178, "electrons": "12 σ, 10 π", "spin": 2, "S²": 2.0, "highest_filled_level_eV": -3.66, "dipole_D": -3.31, "starts_tried": 10}, {"distance_Å": 0.4, "screening": 0.144, "electrons": "12 σ, 10 π", "spin": 2, "S²": 2.0, "highest_filled_level_eV": -3.71, "dipole_D": -3.23, "starts_tried": 10}, {"distance_Å": 0.45, "screening": 0.118, "electrons": "12 σ, 10 π", "spin": 2, "S²": 2.0, "highest_filled_level_eV": -3.69, "dipole_D": -3.11, "starts_tried": 10}, {"distance_Å": 0.5, "screening": 0.0985, "electrons": "12 σ, 10 π", "spin": 2, "S²": 2.0, "highest_filled_level_eV": -3.65, "dipole_D": -2.97, "starts_tried": 10}, {"distance_Å": 0.6, "screening": 0.0712, "electrons": "12 σ, 10 π", "spin": 2, "S²": 2.01, "highest_filled_level_eV": -3.53, "dipole_D": -2.69, "starts_tried": 11}, {"distance_Å": 0.7, "screening": 0.0534, "electrons": "13 σ, 9 π", "spin": 2, "S²": 2.01, "highest_filled_level_eV": -3.48, "dipole_D": -0.06, "next_configuration_eV": 0.04, "starts_tried": 12}, {"distance_Å": 0.8, "screening": 0.0374, "electrons": "14 σ, 8 π", "spin": 0, "S²": 0.0, "highest_filled_level_eV": -3.61, "dipole_D": 3.85, "next_configuration_eV": 0.44, "starts_tried": 8}, {"distance_Å": 0.9, "screening": 0.0229, "electrons": "14 σ, 8 π", "spin": 0, "S²": 0.0, "highest_filled_level_eV": -4.69, "dipole_D": 4.04, "starts_tried": 8}, {"distance_Å": 1.0, "screening": 0.0119, "electrons": "14 σ, 8 π", "spin": 0, "S²": 0.0, "highest_filled_level_eV": -5.43, "dipole_D": 3.9, "starts_tried": 7}, {"distance_Å": 1.1, "screening": 0.00408, "electrons": "14 σ, 8 π", "spin": 0, "S²": 0.0, "highest_filled_level_eV": -5.97, "dipole_D": 3.66, "starts_tried": 5}, {"distance_Å": 1.2, "screening": -0.00123, "electrons": "14 σ, 8 π", "spin": 0, "S²": 0.0, "highest_filled_level_eV": -6.43, "dipole_D": 3.35, "starts_tried": 15}, {"distance_Å": 1.3, "screening": -0.00468, "electrons": "14 σ, 8 π", "spin": 0, "S²": 0.0, "highest_filled_level_eV": -6.86, "dipole_D": 2.97, "starts_tried": 15}]}, "convergence_with_the_basis": [{"distance_Å": 0.15, "r²SCAN_eV": {"double_zeta": 3823.3, "triple_zeta": 3814.4, "quadruple_zeta": 3813.7}, "triple_over_quadruple_in_%": 0.0}, {"distance_Å": 0.5, "r²SCAN_eV": {"double_zeta": 274.4, "triple_zeta": 272.2, "quadruple_zeta": 272.1}, "triple_over_quadruple_in_%": 0.0}, {"distance_Å": 0.9, "r²SCAN_eV": {"double_zeta": 35.87, "triple_zeta": 35.16, "quadruple_zeta": 35.11}, "triple_over_quadruple_in_%": 0.1}, {"distance_Å": 1.1, "r²SCAN_eV": {"double_zeta": 5.521, "triple_zeta": 5.126, "quadruple_zeta": 5.099}, "triple_over_quadruple_in_%": 0.5}], "against_VASP": {"about": "How close VASP's PAW files can come. These are other runs than those above: r²SCAN without spin and with Fermi smearing of 0.3 eV, for the pair and its atoms, so that both codes treat spin and occupations alike. The values are free energies. VASP had its PBE-made files, a cubic box of 11 Å and the stated cutoff. Its error is against PySCF with all electrons, and includes those of its frozen cores, its overlapping spheres, its cutoff and its box, and that of PySCF's basis. The box's reached 3.5% in tests with Cs, at 3 eV. VASP's error is given as a percentage only where the all-electron repulsion is over 3 eV. A null is a run that didn't converge or finish, as VASP's may not where its spheres overlap far.", "values": [{"distance_Å": 0.6, "all_electrons_eV": 163.3, "VASP_eV": {"C and S at 400 eV": 161.6, "C_h_GW and S_h at 900 eV": 151.7}, "error_in_%": {"C and S at 400 eV": -1.0, "C_h_GW and S_h at 900 eV": -7.1}}, {"distance_Å": 0.7, "all_electrons_eV": 104.2, "VASP_eV": {"C and S at 400 eV": 102.5, "C_h_GW and S_h at 900 eV": 101.4}, "error_in_%": {"C and S at 400 eV": -1.6, "C_h_GW and S_h at 900 eV": -2.7}}, {"distance_Å": 0.8, "all_electrons_eV": 62.98, "VASP_eV": {"C and S at 400 eV": 60.9, "C_h_GW and S_h at 900 eV": 61.84}, "error_in_%": {"C and S at 400 eV": -3.3, "C_h_GW and S_h at 900 eV": -1.8}}, {"distance_Å": 0.9, "all_electrons_eV": 33.69, "VASP_eV": {"C and S at 400 eV": 32.39, "C_h_GW and S_h at 900 eV": 32.97}, "error_in_%": {"C and S at 400 eV": -3.9, "C_h_GW and S_h at 900 eV": -2.1}}, {"distance_Å": 1.0, "all_electrons_eV": 14.98, "VASP_eV": {"C and S at 400 eV": 14.13, "C_h_GW and S_h at 900 eV": 14.55}, "error_in_%": {"C and S at 400 eV": -5.6, "C_h_GW and S_h at 900 eV": -2.8}}, {"distance_Å": 1.1, "all_electrons_eV": 3.674, "VASP_eV": {"C and S at 400 eV": 3.133, "C_h_GW and S_h at 900 eV": 3.433}, "error_in_%": {"C and S at 400 eV": -14.7, "C_h_GW and S_h at 900 eV": -6.6}}, {"distance_Å": 1.2, "all_electrons_eV": -2.867, "VASP_eV": {"C and S at 400 eV": -3.171, "C_h_GW and S_h at 900 eV": -3.008}}, {"distance_Å": 1.3, "all_electrons_eV": -6.427, "VASP_eV": {"C and S at 400 eV": -6.572, "C_h_GW and S_h at 900 eV": -6.512}}, {"distance_Å": 1.4, "all_electrons_eV": -8.146, "VASP_eV": {"C and S at 400 eV": -8.21, "C_h_GW and S_h at 900 eV": -8.196}}, {"distance_Å": 1.5, "all_electrons_eV": -8.744, "VASP_eV": {"C and S at 400 eV": -8.774, "C_h_GW and S_h at 900 eV": -8.77}}, {"distance_Å": 1.6, "all_electrons_eV": -8.674, "VASP_eV": {"C and S at 400 eV": -8.693, "C_h_GW and S_h at 900 eV": -8.684}}, {"distance_Å": 1.8, "all_electrons_eV": -7.559, "VASP_eV": {"C and S at 400 eV": -7.573, "C_h_GW and S_h at 900 eV": -7.556}}]}, "notes_on_the_results": {"doubts": ["At 0.15 Å the outermost electron's level is bound by under 1 eV, if at all, so the basis may hold it too tightly."]}, "run_times": ["a free atom's levels in PySCF, in r²SCAN and then Hartree–Fock, to choose its frozen core, 2 runs (1 atoms): 2 to 3 s each on 16 vCPUs (AMD EPYC).", "all-electron runs of a free atom in PySCF: a search of its configurations in r²SCAN, and then LDA, PBE0, ωB97M-V, Hartree–Fock, MP2 and CCSD(T), 2 runs (1 atoms): 6 to 21 s each on 16 vCPUs (AMD EPYC).", "all-electron runs of the pair at each distance in PySCF: a search of its configurations in r²SCAN, and then LDA, PBE0, ωB97M-V, Hartree–Fock, MP2 and CCSD(T) (2 atoms): 604 s on 16 vCPUs (AMD EPYC).", "a search of the pair's configurations, in all-electron Hartree–Fock in PySCF (2 atoms): 19 s on 16 vCPUs (AMD EPYC).", "all-electron r²SCAN single points without spin in PySCF, of the pair and its atoms (2 atoms): 23 s on 16 vCPUs (AMD EPYC)."]}